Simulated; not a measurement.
{"formula": "NaCaPuCl6", "space_group": "P-31c", "property": "effective masses", "method": {"name": "r²SCAN+rVV10 without spin–orbit coupling or phonons, as the bare bands' conductivity masses, averaged over each edge's carriers at 300 K", "program": "The DFT code and BoltzTraP2 26.3.1"}, "notes": ["A carrier's mass is the harmonic mean over directions.", "The distance to the next band is the least at one k-point, among the states within 0.1 eV of the edge.", "The masses are averaged over magnetic domains.", "A density-of-states mass is that of one band with both spins which would hold as many carriers.", "The moments are held in their order, which a real crystal may have lost at 300 K. Another order, even of nearly the same energy, can halve or double a heavy mass.", "Values are capped at 50 mₑ. A heavier mass is only rough, and the interpolation's noise can make it far too light.", "In reality an actinide's 5f bands are much changed by spin–orbit coupling and by correlation, which are left out, so the figures for any edge that is made of them are only a rough guide.", "The remaining notes are on the crystal's structure and ground state.", "A partly filled 5f shell has several states in r²SCAN, and a calculation can end in one that is up to 0.1 eV per atom above the lowest, with another gap and another ranking of the magnetic orders.", "r²SCAN puts the filled 5f levels of plutonium too high and the empty ones too low, so the real gap may be much wider than r²SCAN's, as it was by 1.5 to 2 eV in our tests of three dioxides.", "With spin–orbit coupling a gap in r²SCAN+rVV10 is usually too narrow, so it needn't be nearer the real one than the gap without.", "r²SCAN+rVV10 can choose the wrong magnetic order, or give one to a crystal that really has none."], "caution": "Some of these results are doubtful; see the notes after them.", "structure": {"cell": {"a": 6.993, "c": 11.846}, "sites": [["Na", "2b", 0, 0, 0], ["Ca", "2c", "1/3", "2/3", 0.25], ["Pu", "2d", "2/3", "1/3", 0.25], ["Cl", "12i", -0.0002, 0.3437, 0.626]], "relaxed_in": "r²SCAN+rVV10", "starting_structure": "a calculated one from the Alexandria database"}, "values": {"electron_mass_mₑ": "over 50", "electron_masses_by_direction_mₑ": {"in the ab plane": "over 50", "along c": "over 50"}, "electron_density_of_states_mass_mₑ": 24, "effective_density_of_conduction_states_at_300_K_per_cm3": 3e+21, "conduction_bottom_at": "L", "distance_to_the_next_conduction_band_of_its_spin_eV": 0.0, "distance_to_the_conduction_bottom_of_the_other_spin_eV": 1.64, "hole_mass_mₑ": "over 50", "hole_masses_by_direction_mₑ": {"in the ab plane": "over 50", "along c": "over 50"}, "hole_density_of_states_mass_mₑ": 26, "effective_density_of_valence_states_at_300_K_per_cm3": 3.3e+21, "valence_top_at": "L", "distance_to_the_next_valence_band_of_its_spin_eV": 0.0, "distance_to_the_valence_top_of_the_other_spin_eV": 2.35}, "ground_state": {"method": "r²SCAN+rVV10", "program": "dft", "energy_above_hull_meV_per_atom": 42, "magnetic_order": "ferromagnetic", "kind_of_order_is_decided_in_this_method": false}, "notes_on_the_results": {"notes": ["Electrons, whose edge lies at L: 290 mₑ in the ab plane and 880 along c, with a harmonic mean of 370. Their density-of-states mass, that of one band with both spins which would hold as many carriers as all their valleys do, is 24.2 mₑ. At the edge's own wavevector, the next band of its spin lies 0.01 eV higher. Among the states within 0.1 eV of the edge, that vertical distance falls to zero. The other spin's edge lies about 1.64 eV higher.", "Holes, whose edge lies at L: 2500 mₑ in the ab plane and 3600 along c, with a harmonic mean of 2700. Their density-of-states mass, that of one band with both spins which would hold as many carriers as all their valleys do, is 25.7 mₑ. At the edge's own wavevector, the next band of its spin lies 0.01 eV lower. Among the states within 0.1 eV of the edge, that vertical distance falls to zero. The other spin's edge lies about 2.35 eV lower.", "HSE06 puts the valence top at Γ, so the holes' masses may differ from these.", "The gap of these bands, 1.13 eV, is well under HSE06's, 3.67, so their edges may be other states than the real ones, or have other shapes.", "A check of the slopes at some points suggests that the interpolation makes the electrons about 9% too heavy.", "The remaining notes are on the crystal's structure and ground state.", "The ground state's moments on plutonium are the spins alone, without the orbital moments that spin–orbit coupling brings. The real moments on plutonium, and their order, may be quite different, or they may vanish.", "The magnetic order is undecided, since the lowest states are too close to rank with confidence.", "A distortion to a lower symmetry strains the crystal by up to 0.5% and shifts atoms by up to 0.01 Å, which is averaged out in the structure that is given."], "on_the_method": {"known_error": "We have no test on magnets or on bands as narrow as its electrons' and holes', whose masses depend strongly on the functional, and whose real carriers often hop as small polarons."}}, "run_times": {"this_property": ["r²SCAN+rVV10 single point with band energies, 4 runs (18 atoms, 81 k-points, spin-polarised): from 2.3 min (bands at 34 k-points) to 4.8 min (bands at 320 k-points) on 16 vCPUs (Intel Xeon), summing to 14 min.", "BoltzTraP2, band interpolation and Boltzmann transport (18 atoms, 10 bands, 34 irreducible k-points): 4 s on 4 vCPUs (AMD EPYC).", "Together these used 3.8 vCPU-hours."]}}